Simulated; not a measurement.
{"formula": "TaV2Sn", "space_group": "P4/mmm", "property": "Bader charges", "method": {"name": "r²SCAN, with Bader's analysis of the density", "program": "our DFT code", "known_error": "In our tests on over 100 crystals, our DFT code's and VASP's mean charges of an element differed by 0.01 e in the median, and by about 0.3 e at most, in perchlorates, where our DFT code's match a calculation with all the electrons."}, "notes": ["A Bader charge is not an oxidation state: in a salt it's usually smaller, and in an alloy it also counts how the atoms share the space.", "Our own script averages the atoms' charges, and gives any maximum of the density on a bond between two like atoms of a non-metal or metalloid to those atoms.", "Electrons between the atoms, as in an electride, count as an atom's unless the density has a maximum there.", "The values leave out spin–orbit coupling.", "The remaining notes are on the crystal's structure and ground state.", "r²SCAN can give a metal moments that are too large, or that the real one lacks, and can choose the wrong order."], "values": {"mean_charges_e": {"Ta": -0.01, "V": 0.46, "Sn": -0.91}, "mean_basin_volumes_Å3": {"Ta": 18.8, "V": 12.6, "Sn": 21.7}}, "structure": {"cell": {"a": 4.367, "c": 3.446}, "sites": [["Ta", "1a", 0, 0, 0], ["V", "2e", 0, 0.5, 0.5], ["Sn", "1c", 0.5, 0.5, 0]], "relaxed_in": "r²SCAN", "starting_structure": "a calculated one from the Alexandria database"}, "ground_state": {"method": "r²SCAN", "program": "our DFT code", "energy_above_hull_meV_per_atom": 35, "magnetic_order": "antiferromagnetic"}, "run_times": {"this_property": ["Our DFT code, r²SCAN single point with Bader charges (8 atoms, 640 k-points, spin-polarised): 63 s on 4 vCPUs (Intel Xeon)."]}}